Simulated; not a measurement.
{"what": "The least recoil energy that knocks HfF₅ off a surface, as in sputtering and in the ion step of plasma atomic layer etching", "surface": "fluorinated monoclinic HfO₂(-111), with 18.3 F per nm²", "kick": "It's given to the group HfF₅, led by its Hf, with ligands that it shared with its neighbours, along the outward normal. All its atoms get the same velocity, whereas a real collision usually hits one. Of a recoil of the Hf alone, only 65% would be the motion of the group as a whole, so its threshold could be quite different.", "series": "Other records change the material, its ending, the modifier, its coverage, the kicked atoms or the angle.", "method": "Born–Oppenheimer molecular dynamics in plane-wave PAW DFT, with r²SCAN in VASP, a cutoff of 400 eV and no dipole correction. It has Γ alone, Gaussian smearing of 0.08 eV, whose free energy it follows, and the PAW files F, Hf_pv and O.", "search": "The kicked atoms are given one common velocity, and the rest start still, at 0 K. Velocity Verlet moves them on VASP's forces, with no thermostat and a time step that keeps each move under about 0.1 Å. As bonds stretch, the electrons are solved again from spin-polarised starts, and a lower state is taken. A trial near the threshold then goes back to about where that state became the lower. The energy that it still gains is added to the outward motion of the kicked atoms and their ligands. A trial ends once the leading atom has turned back, or has come clear, with whatever it carries, by 2.5 Å more than the covalent radii's sum and at least 4 Å, or by 0.8 Å less once it's over the whole slab and pulled by under 0.2 eV/Å. One that does neither in 1.6 ps or 700 steps, or that nears the slab's next image, counts as not leaving. One that is clear counts as leaving if it has energy to spare. That is its kinetic energy along the normal, less the binding that remains and the numerical drift of the total energy, of which a hot molecule, or one with atoms that weren't kicked, is charged only its rise's share. The binding comes from the slab and the fragment calculated apart, each neutral and as it stands. Kicks are tried until one that takes it off and one that doesn't lie within 6%. That assumes that a stronger kick never does less, which can fail where the atom runs into others or can take them with it. Where that seemed likely, a weaker kick was tried too.", "limits": "This is one site and one direction, and counts only the first flight. What leaves is taken to be neutral, and the electrons stay in their lowest state that was found. Their total spin is free to change, which a real flight may be too quick for, and would then cost more. There are no vibrations, which would spread the threshold, and no spin–orbit coupling, which would lower it for a heavy open-shell atom. It isn't the ion energy at which sputtering begins, since an ion passes on only part of its energy, and that has to be turned outwards.", "check_against_measurements": "Three thresholds in r²SCAN were checked against electron-beam damage. A threshold's largest part is the energy to free an atom, which was checked by 24 elements' cohesive energies, without zero-point or spin–orbit terms. In r²SCAN those are a mean of 0.36 eV (6%) off, and the differences between elements 0.51 eV (25%), of which 94% have the right sign. The three thresholds meet the marks that were set beforehand, and those differences miss theirs, of 20%. Neither check has a surface of this sort, so it's unchecked.", "slab": "Hf₃₆F₄₈O₄₈, over 131 Å². The slab was cut from the bulk crystal, with 3 trilayers, of which the lowest is held. Some of the top layer's O were each exchanged for two F, at places that were sought with the learned potential PET-MAD and ranked in r²SCAN+rVV10. That layer is an oxyfluoride, with about a quarter of the F below the surface. Its back has the same ending, which is held too. A search found a rearranged form of the unmodified surface that r²SCAN+rVV10 puts 1.99 eV a cell lower, which wasn't used. Its lattice is r²SCAN+rVV10's, from our DFT code. Its free atoms were relaxed in r²SCAN in VASP, to a largest force of 0.04 eV/Å.", "threshold_in_r²SCAN": {"eV": 11.2, "between_eV": [10.95, 11.4], "found": "as the middle of those two kicks, to within 2.0%", "the_Hf_leaves_just_above_it_as": "HfF₄"}, "the_kicked_atoms": {"about": "In r²SCAN, before the kick. Bonds are judged by distance, up to 1.25 times the covalent radii's sum, but none is counted between a compound's cations, and only one for an H on a non-metal. Bader's charges scatter by about 0.1 e between like atoms.", "kicked_mass_Da": 273.5, "depth_of_the_Hf_under_the_highest_atom_Å": 1.78, "bonds_to_the_rest_Å": {"Hf–O": [2.01, 2.14, 2.16], "F–Hf": [2.0, 2.02, 2.04, 2.17, 2.18, 2.34, 2.82]}, "bonds_within_the_group_Å": {"Hf–F": [1.88, 2.18, 2.2, 2.31, 2.43]}, "Bader_charges_e": {"the_kicked_Hf": 2.73, "the_whole_group": -0.86, "mean_of_the_atoms_that_hold_it": {"Hf": 2.7, "O": -1.28}}, "the_slab's_gap_on_these_k_points_eV": 5.45}, "frozen_removal_energy": {"about": "The energy to take the kicked atoms far away with every atom frozen, theirs and the slab's, as single points on the r²SCAN structure. The slab and the free atoms are each neutral, and each the lowest that a few starting spins led to. The other methods start from r²SCAN's electronic states, and only rVV10 has long-range dispersion. Nothing relaxes, so it's more than a desorption energy.", "eV": {"r²SCAN": 19.29, "r²SCAN+rVV10": 20.03, "PBEsol": 18.27, "RPBE": 14.98, "HSE06": 18.88}, "the_methods": "agree that it costs energy", "spread_eV": 5.05, "spread_%_of_r²SCAN's": 26.2, "moments_in_r²SCAN_μB": {"free HfF₅": 1, "the slab that is left": 1.0}}, "trials_in_r²SCAN": [{"kick_eV": 10.52, "outcome": "the Hf turned back", "kicked_atoms_that_the_Hf_left_behind": ["F"], "after_fs": 216, "steps_calculated": 74, "highest_rise_of_the_group's_centre_Å": 2.62, "drift_of_the_total_energy_%_of_the_kick": 4.8}, {"kick_eV": 10.95, "outcome": "the Hf turned back", "kicked_atoms_that_the_Hf_left_behind": ["F"], "after_fs": 371, "steps_calculated": 126, "highest_rise_of_the_group's_centre_Å": 2.93, "drift_of_the_total_energy_%_of_the_kick": 8.3}, {"kick_eV": 11.4, "outcome": "HfF₄ leaves", "kicked_atoms_that_the_Hf_left_behind": ["F"], "after_fs": 573, "steps_calculated": 194, "highest_rise_of_the_group's_centre_Å": 5.1, "binding_that_remains_eV": 0.02, "spare_eV": 0.07, "drift_of_the_total_energy_%_of_the_kick": 12.5}, {"kick_eV": 12.35, "outcome": "HfF₄ leaves", "kicked_atoms_that_the_Hf_left_behind": ["F"], "after_fs": 345, "steps_calculated": 125, "highest_rise_of_the_group's_centre_Å": 4.67, "binding_that_remains_eV": 0.1, "spare_eV": 0.74, "drift_of_the_total_energy_%_of_the_kick": 6.6}, {"kick_eV": 13.13, "outcome": "HfF₄ leaves", "kicked_atoms_that_the_Hf_left_behind": ["F"], "after_fs": 294, "steps_calculated": 106, "highest_rise_of_the_group's_centre_Å": 4.71, "binding_that_remains_eV": 0.1, "spare_eV": 1.52, "drift_of_the_total_energy_%_of_the_kick": 6.1}, {"kick_eV": 16.38, "outcome": "HfF₄ leaves", "kicked_atoms_that_the_Hf_left_behind": ["F"], "after_fs": 166, "steps_calculated": 70, "highest_rise_of_the_group's_centre_Å": 3.84, "kinetic_energy_along_the_normal_eV": 5.12, "binding_that_remains_eV": 0.07, "spare_eV": 4.69, "drift_of_the_total_energy_%_of_the_kick": 3.5}, {"kick_eV": 27.3, "outcome": "HfF₄ leaves", "kicked_atoms_that_the_Hf_left_behind": ["F"], "after_fs": 145, "steps_calculated": 78, "highest_rise_of_the_group's_centre_Å": 4.94, "kinetic_energy_along_the_normal_eV": 13.07, "binding_that_remains_eV": 0.1, "spare_eV": 12.6, "drift_of_the_total_energy_%_of_the_kick": 1.9}], "the_slowest_flight_that_left": {"about": "In r²SCAN, after the kick of 11.4 eV. The rise, the kinetic energy and the pull are along the normal, for the centre of mass of the kicked atoms with any ligands that hung on them, less any that have broken away. Their moment is that within the PAW spheres, which hold only part of it.", "columns": ["fs", "rise_Å", "kinetic_energy_eV", "the_cell's_potential_energy_eV", "pull_back_eV_per_Å", "moment_μB"], "rows": [[20.04, 0.53, 8.06, 2.22, 8.89, 0.0], [44.04, 1.03, 4.66, 3.25, 3.92, 0.0], [74.04, 1.53, 3.55, 6.21, 2.73, 0.0], [109.49, 1.72, 6.94, 3.2, 0.0], [157.51, 2.62, 0.93, 7.84, 1.81, 0.0], [214.01, 3.0, 0.38, 7.05, 0.86, 0.0], [312.92, 3.51, 0.39, 7.14, -0.14, 0.0], [399.1, 4.01, 0.54, 7.1, -0.14, 0.0], [477.1, 4.51, 7.32, 0.08, 0.0], [558.1, 5.01, 0.5, 7.34, -0.03, 0.0]], "hardest_pull_eV_per_Å": 8.95, "at_a_rise_of_Å": 0.46, "as_HfF₄_comes_clear": {"angle_from_the_normal_deg": 53, "kinetic_energy_of_its_sideways_motion_eV": 0.9, "kinetic_energy_of_its_rotation_and_vibration_eV": 1.01, "kinetic_energy_of_the_slab_eV": 3.01, "largest_move_of_an_atom_of_the_slab_Å": 1.21}}, "tests_of_the_method": {"The frozen removal energy in r²SCAN on a shifted 2×2 mesh": {"eV": 19.3, "difference_eV": 0.01, "difference_%": 0.0}}, "structure": {"about": "In Å, with atoms counted from 0.", "cell": [[11.87, 0.0, 0.0], [-4.945, 11.033, 0.0], [0.0, 0.0, 24.8]], "symbols": ["F", "F", "F", "F", "F", "F", "F", "F", "F", "F", "F", "F", "F", "F", "F", "F", "F", "F", "Hf", "Hf", "Hf", "O", "O", "O", "Hf", "Hf", "Hf", "Hf", "Hf", "Hf", "F", "F", "F", "Hf", "Hf", "Hf", "F", "F", "F", "O", "O", "O", "O", "O", "O", "O", "O", "O", "O", "O", "O", "O", "O", "O", "O", "O", "O", "Hf", "Hf", "Hf", "O", "O", "O", "Hf", "Hf", "Hf", "Hf", "Hf", "Hf", "O", "O", "O", "Hf", "Hf", "Hf", "O", "O", "O", "O", "O", "O", "O", "O", "O", "O", "O", "O", "O", "O", "O", "O", "O", "O", "F", "F", "F", "Hf", "Hf", "Hf", "F", "F", "F", "Hf", "Hf", "Hf", "Hf", "Hf", "Hf", "O", "O", "O", "Hf", "Hf", "Hf", "F", "F", "F", "F", "F", "F", "F", "F", "F", "F", "F", "F", "F", "F", "F", "F", "F", "F"], "positions": [[-1.868, 9.308, 2.0], [3.736, 5.632, 2.0], [9.338, 1.95, 2.002], [0.893, 5.012, 2.549], [6.496, 1.331, 2.55], [7.156, 8.689, 2.55], [2.478, 2.904, 2.79], [3.136, 10.257, 2.793], [8.741, 6.584, 2.793], [-0.059, 2.375, 2.91], [6.208, 6.051, 2.912], [0.603, 9.726, 2.913], [7.902, 3.656, 3.112], [2.297, 7.333, 3.113], [-3.308, 11.009, 3.113], [10.588, 0.273, 3.436], [4.982, 3.952, 3.436], [-0.624, 7.63, 3.437], [-1.566, 9.832, 3.786], [9.644, 2.478, 3.787], [4.039, 6.155, 3.787], [4.238, 0.622, 3.831], [-1.368, 4.301, 3.831], [4.898, 7.978, 3.832], [0.721, 3.875, 4.045], [6.986, 7.552, 4.046], [6.326, 0.195, 4.047], [3.796, 2.488, 4.232], [4.457, 9.844, 4.234], [-1.809, 6.166, 4.234], [2.743, 4.551, 4.499], [8.348, 0.873, 4.5], [-2.862, 8.229, 4.502], [1.144, 7.705, 4.713], [6.749, 4.027, 4.713], [0.484, 0.349, 4.714], [1.806, 2.053, 4.871], [8.072, 5.729, 4.874], [2.467, 9.407, 4.875], [5.873, 2.157, 4.941], [0.267, 5.835, 4.941], [6.533, 9.512, 4.942], [-0.677, 2.062, 5.205], [5.588, 5.74, 5.205], [-0.017, 9.419, 5.206], [8.494, 3.226, 5.455], [2.889, 6.904, 5.455], [-2.716, 10.583, 5.456], [4.469, 10.261, 6.17], [3.808, 2.905, 6.169], [-1.797, 6.584, 6.17], [6.596, 0.2, 6.484], [0.991, 3.877, 6.484], [7.257, 7.554, 6.485], [0.873, 7.608, 6.806], [0.213, 0.253, 6.807], [6.478, 3.93, 6.806], [5.502, 1.972, 7.085], [6.162, 9.327, 7.086], [-0.103, 5.65, 7.085], [4.214, 0.418, 7.277], [4.874, 7.773, 7.277], [-1.392, 4.096, 7.277], [0.363, 9.666, 7.291], [5.968, 5.988, 7.291], [-0.297, 2.311, 7.291], [-2.677, 10.824, 7.507], [2.928, 7.146, 7.507], [8.533, 3.468, 7.507], [-1.582, 9.04, 7.524], [9.629, 1.684, 7.524], [4.023, 5.362, 7.523], [8.345, 0.133, 7.71], [2.74, 3.81, 7.71], [-2.865, 7.488, 7.71], [2.419, 9.207, 7.982], [1.759, 1.852, 7.982], [8.024, 5.529, 7.982], [7.246, 1.907, 8.312], [-3.964, 9.262, 8.313], [1.641, 5.584, 8.313], [4.438, 2.87, 8.631], [5.097, 10.225, 8.632], [-1.168, 6.548, 8.632], [0.395, 9.901, 9.341], [-0.265, 2.545, 9.34], [6.0, 6.222, 9.34], [2.647, 0.048, 9.597], [8.912, 3.725, 9.597], [3.307, 7.403, 9.597], [3.025, 10.978, 9.847], [2.365, 3.623, 9.846], [-3.241, 7.301, 9.846], [0.177, 0.048, 9.953], [6.442, 3.725, 9.953], [0.837, 7.403, 9.952], [2.148, 9.115, 10.067], [7.753, 5.437, 10.066], [1.488, 1.76, 10.067], [5.505, 1.213, 10.33], [6.165, 8.568, 10.329], [-0.101, 4.891, 10.329], [4.446, 3.282, 10.566], [5.106, 10.638, 10.567], [-1.159, 6.96, 10.567], [-3.688, 9.247, 10.772], [7.522, 1.892, 10.773], [1.917, 5.57, 10.771], [9.608, 1.47, 10.954], [4.003, 5.148, 10.953], [-1.603, 8.826, 10.953], [-1.416, 3.291, 11.014], [4.85, 6.969, 11.014], [-0.756, 10.647, 11.014], [3.248, 1.825, 11.345], [-2.357, 5.503, 11.345], [3.908, 9.18, 11.345], [1.006, 9.496, 11.666], [0.347, 2.141, 11.666], [6.611, 5.818, 11.666], [-2.889, 10.723, 11.902], [8.322, 3.368, 11.902], [2.716, 7.045, 11.901], [5.754, 2.876, 12.011], [6.415, 10.23, 12.011], [0.149, 6.554, 12.01], [7.364, 0.771, 12.271], [8.024, 8.124, 12.269], [1.759, 4.448, 12.268], [5.161, 7.492, 12.792], [-1.102, 3.815, 12.791], [4.501, 0.137, 12.792]], "held_atoms": [0, 1, 2, 3, 4, 5, 6, 7, 8, 9, 10, 11, 12, 13, 14, 15, 16, 17, 18, 19, 20, 21, 22, 23, 24, 25, 26, 27, 28, 29, 30, 31, 32, 33, 34, 35, 36, 37, 38, 39, 40, 41, 42, 43, 44, 45, 46, 47], "kicked_atoms": [111, 130, 101, 118, 121, 115], "direction_of_the_kick": [0, 0, 1], "moves_of_over_0.2_Å_by_the_end_of_the_trial_at_11.4_eV": {"O 60": [0.04, -0.09, -0.2], "Hf 65": [0.11, 0.17, 0.16], "O 70": [0.13, 0.1, 0.14], "O 81": [0.09, -0.22, 0.02], "O 85": [0.33, 0.27, 0.02], "O 86": [0.18, 0.51, -0.02], "O 88": [-0.42, 0.01, 0.11], "O 91": [0.35, 0.08, -0.08], "F 93": [-0.07, 0.34, -0.26], "F 94": [-0.28, 0.65, -0.61], "F 95": [-0.05, 0.16, 0.41], "Hf 98": [0.08, 0.2, 0.12], "F 99": [0.1, 0.08, 0.39], "F 100": [0.07, 0.28, 0.16], "F 101": [0.59, -3.83, 7.67], "Hf 102": [0.22, 0.15, -0.12], "Hf 103": [0.07, 0.25, 0.0], "Hf 105": [0.07, 0.24, -0.15], "Hf 106": [0.24, 0.0, -0.18], "O 108": [0.09, 0.19, -0.16], "O 110": [0.01, 0.17, -0.18], "Hf 111": [1.8, -3.2, 5.31], "Hf 112": [0.07, 0.22, -0.05], "Hf 113": [0.12, 0.2, -0.12], "F 114": [0.24, 0.19, 0.07], "F 117": [0.16, 0.54, 0.05], "F 118": [-1.02, -1.13, 3.38], "F 120": [-0.67, 0.78, -0.19], "F 121": [3.17, -4.99, 4.76], "F 122": [-0.05, -0.28, 0.23], "F 123": [0.76, 0.45, -0.54], "F 124": [-0.27, 0.35, 0.18], "F 125": [-0.09, -0.95, -0.74], "F 126": [0.34, 0.4, 0.08], "F 127": [0.26, 0.26, -0.11], "F 128": [-0.4, -0.75, -0.71], "F 130": [3.14, -3.5, 2.67], "F 131": [-0.68, -0.18, -0.01]}}, "run_times": ["r²SCAN relaxation in VASP (132 atoms): 915 s on 32 vCPUs (AMD EPYC).", "single point in VASP (r²SCAN), 9 runs (126 to 132 atoms): 212 to 786 s each on 32 vCPUs (AMD EPYC, Intel Xeon).", "single points of a free atom or molecule in VASP, in several spin states (r²SCAN), 6 runs (5 to 6 atoms): 212 to 552 s each on 16 vCPUs (AMD EPYC, Intel Xeon).", "a leg of a r²SCAN trajectory in VASP, 20 runs (132 atoms): 535 to 5,040 s each on 32 vCPUs (AMD EPYC, Intel Xeon).", "single points in VASP (r²SCAN, r²SCAN+rVV10, PBEsol, RPBE), 2 runs (126 to 132 atoms): 639 to 1,367 s each on 32 vCPUs (AMD EPYC, Intel Xeon).", "single points of a free atom or molecule in VASP, in several spin states (r²SCAN, r²SCAN+rVV10, PBEsol, RPBE) (6 atoms): 551 s on 16 vCPUs (Intel Xeon).", "r²SCAN single point in VASP, with Bader's charges by critic2 (132 atoms): 245 s on 32 vCPUs (AMD EPYC).", "single points in VASP (r²SCAN, HSE06), 2 runs (126 to 132 atoms): 1,082 to 2,033 s each on 32 vCPUs (AMD EPYC, Intel Xeon).", "single points of a free atom or molecule in VASP, in several spin states (r²SCAN, HSE06) (6 atoms): 561 s on 16 vCPUs (AMD EPYC)."]}